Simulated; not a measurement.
{"formula": "AlSb", "space_group": "P6_3mc", "property": "surface energy and band edges", "of": {"face": "(1 1 -2 0)", "termination": "AlSb, with AlSb at 2.17 Å beneath it as cut"}, "method": {"name": "r²SCAN+rVV10 on a slab, with HSE06 for the band edges that are marked so", "program": "dft", "known_error": "In our tests on ten faces, ionisation energies were on average 0.4 eV off in HSE06 and 0.8 in r²SCAN, and up to 1.1 and 1.7 too low (MgO), and seven faces' affinities 0.3 and 0.4 eV off on average, and up to 0.9 and 1.2; the surface energy is untested."}, "notes": ["The band edges are the crystal's own, and leave out the face's states in the gap.", "The cut breaks 7.4 Al–Sb (2.66 Å) bonds per nm², for the two new faces together.", "The slab is bare and stoichiometric. A learned potential (PET-OMat) chose its cut and starting positions, from which r²SCAN+rVV10 relaxed it, with its middle held. A reconstruction may have been missed.", "The remaining notes are on the crystal's structure and ground state.", "The gap in r²SCAN+rVV10 is typically 20 to 30% too narrow, by our tests.", "With spin–orbit coupling a gap in r²SCAN+rVV10 is usually too narrow, so it needn't be nearer the real one than the gap without."], "structure": {"cell": {"a": 4.339, "c": 7.156}, "sites": [["Al", "2b", "1/3", "2/3", 0], ["Sb", "2b", "1/3", "2/3", 0.3736]], "relaxed_in": "r²SCAN+rVV10", "starting_structure": "a calculated one from the Materials Project", "slab": {"atoms": 40, "thickness_A": 21.7, "surface_cell": {"a": 7.16, "b": 7.52, "gamma": 90.0}}}, "values": {"surface_energy_J_per_m2": 0.69, "ionisation_energy_eV": 4.9, "electron_affinity_eV": 3.52, "ionisation_energy_hse06_eV": 5.04, "electron_affinity_hse06_eV": 3.39, "gap_at_face_eV": 1.11, "empty_surface_states_below_conduction_bottom_eV": 0.28, "tensile_surface_stress_averaged_over_directions_N_per_m": 0.5, "outer_atoms_move_out_from_slab_middle_A": {"Al": -0.55, "Sb": 0.23}}, "measured": ["Measured on AlSb (zincblende, F-43m): electron affinity 3.65 eV.", "Measured on AlSb (phase not stated): ionisation energy 5.22 eV (photothreshold).", "Measured on AlSb (F-43m): ionisation energy 5.2 eV."], "ground_state": {"method": "r²SCAN+rVV10", "program": "dft", "energy_above_hull_meV_per_atom": 7, "magnetic_order": "none"}, "notes_on_the_results": {"notes": ["The values leave out spin–orbit coupling, which takes the crystal's gap from 1.39 to 1.17 eV, and can move both band edges.", "The remaining notes are on the crystal's structure and ground state.", "The crystal lies 7 meV per atom above another structure of this formula, a measured one (COD 9008832) in space group F-43m."]}, "run_times": {"this_property": ["The learned potential PET-OMat, first guess at the structure, which DFT may not use (4 atoms): 11 s on 4 vCPUs (Intel Xeon).", "The learned potential PET-OMat, screening and relaxations of candidate slabs, 3 runs (at most 128 atoms): from 30 s (1 face) to 2.6 min (12 faces) on 16 vCPUs, summing to 4.0 min.", "r²SCAN+rVV10 relaxation in a fixed cell, 6 runs (cell with vacuum): from 11 s (16 atoms, 12 k-points, 4 steps) to 28 s (48 atoms, 6 k-points, 4 steps) on 16 vCPUs (AMD EPYC), summing to 2.0 min.", "r²SCAN+rVV10 single point, 9 runs: from 5 s (4 atoms, 105 k-points) to 40 s (32 atoms, 4 k-points, cell with vacuum) on 4 vCPUs (AMD EPYC), summing to 2.6 min.", "r²SCAN+rVV10 single point, 3 runs (cell with vacuum): from 16 s (40 atoms, 9 k-points) to 20 s (48 atoms, 6 k-points) on 16 vCPUs (AMD EPYC), summing to 55 s.", "r²SCAN+rVV10 single point with band energies, 3 runs (cell with vacuum): from 26 s (24 atoms, 15 k-points, bands at 26 k-points) to 51 s (48 atoms, 6 k-points, bands at 14 k-points) on 16 vCPUs (AMD EPYC), summing to 1.9 min.", "r²SCAN+rVV10 single point with band energies, 2 runs (4 atoms, bands at 1 k-point): 5 s (75 k-points) and 6 s (144 k-points) on 4 vCPUs (AMD EPYC).", "HSE06 single point with band energies (4 atoms, 144 k-points, bands at 1 k-point): 10 s on 16 vCPUs (AMD EPYC).", "HSE06 single point, 3 runs (cell with vacuum): from 14 s (16 atoms, 6 k-points) to 52 s (32 atoms, 4 k-points) on 16 vCPUs (AMD EPYC), summing to 98 s.", "Together these used 3.0 vCPU-hours.", "These runs were for 3 cuts of its faces together."]}}